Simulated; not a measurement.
{"formula": "CaNb4O11", "space_group": "P6_322", "property": "band gap under pressure", "method": {"name": "r²SCAN, from cells of slightly less and more volume with the shape and atoms relaxed, at 0 K", "program": "dft", "known_error": "In our tests of r²SCAN on nine mostly stiff crystals without moments, the gap's dE/d ln V was on average 1.0 eV from the measured one and its dE/dP 7 meV per GPa, though a soft crystal's error per GPa can be many times that."}, "notes": ["The remaining notes are on the crystal's structure and ground state.", "In a wide-gap oxide of Ti, V, Nb, Ta, Mo or W, the gap in r²SCAN is typically 0 to 15% below the measured edge of absorption, by our tests."], "caution": "Some of these results are doubtful; see the notes after them.", "values": {"gap_slope_with_pressure_meV_per_GPa": 16.9, "gap_slope_with_log_volume_eV": -2.97, "least_direct_gap_slope_with_log_volume_eV": -3.1, "hydrostatic_bulk_modulus_GPa": 176}, "structure": {"cell": {"a": 6.235, "c": 12.281}, "sites": [["Ca", "2c", "1/3", "2/3", 0.25], ["Nb", "2d", "1/3", "2/3", 0.75], ["Nb", "6g", 0.6426, 0, 0], ["O", "4f", "1/3", "2/3", 0.0345], ["O", "6g", 0.2436, 0, 0], ["O", "12i", 0.0546, 0.4368, 0.6553]], "relaxed_in": "r²SCAN", "starting_structure": "a guess, made by putting other elements into another crystal's structure, and relaxing or resizing it with learned potentials"}, "ground_state": {"method": "r²SCAN", "program": "dft", "energy_above_hull_meV_per_atom": 2, "band_gap_eV": 3.24, "magnetic_order": "none"}, "notes_on_the_results": {"notes": ["With 2% less and more volume (steps of 0.02 in ln V), and the shape and atoms relaxed, the pressure changes by +3.60 and −3.44 GPa, which is a bulk modulus of 176 GPa. Each 1% of volume changes a by 0.37% and c by 0.27%.", "The r²SCAN gap changes by +61 meV when squeezed and by −58 meV when stretched, so dE/d ln V is −2.97 eV and dE/dP is 16.9 meV per GPa.", "The least direct gap changes by +64 meV when squeezed and by −60 meV when stretched, so its dE/d ln V is −3.10 eV and its dE/dP is 17.6 meV per GPa.", "In this method a strain lowers the structure's energy, so it is mechanically unstable, and these results are for it with its symmetry kept."]}, "run_times": {"this_property": ["r²SCAN relaxation in a fixed cell, 7 runs (32 atoms, 108 k-points): from 16 s (1 step) to 40 s (5 steps) on 16 vCPUs (AMD EPYC), summing to 3.4 min.", "r²SCAN single point with band energies, 3 runs (32 atoms, 32 k-points, bands at 38 k-points): 19 to 20 s each on 16 vCPUs (AMD EPYC), summing to 58 s.", "Together these used 70 vCPU-minutes."]}}